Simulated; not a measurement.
{"formula": "Tl2CrZr2Se6", "space_group": "C2/m", "property": "magnetic ground state among collinear orders", "method": {"name": "r²SCAN+rVV10", "program": "dft", "known_error": "On insulators without a U in our tests, it told rightly whether a magnet has a net moment or is an antiferromagnet in 124 of 135, missed measured ordered moments by 0.4 μB on average, and gave an order to 9 of 22 that really have none. Its competing phases and elements may have used any of our builds. Put on one zero, their energies agreed within 0.13 meV per atom in nine of ten, but about one magnetic run in fifty ended in another state."}, "notes": ["The moments are spins alone, and a site's is that within a sphere whose radius is about 0.4 of its atom's shortest bond.", "A label such as Se1 counts that element's sites, in the structure's order.", "The values with spin–orbit coupling rest on a further run, with no atom moved and the spins started along c. All the others leave it out."], "caution": "Some of these results are doubtful; see the notes after them.", "values": {"magnetic_order": "antiferromagnetic", "kind_of_order_is_decided_in_this_method": true, "net_moment_μB_per_formula_unit": 0.0, "site_moments_μB": {"Cr": [3.37, -3.37], "Zr": [0.05, -0.05], "Se1": [0.04, -0.04]}, "with_spin_orbit": {"sizes_of_spin_moments_μB": {"Cr": 3.37}}, "without_it_on_the_same_k_points": {"sizes_of_spin_moments_μB": {"Cr": 3.38}}, "list_of_orders": [{"order": "the ground state's order (spins opposed in 2/3 of the Cr–Cr pairs at 6.61 Å and all at 8.08 Å)", "energy_meV_per_magnetic_atom": -0.6}, {"order": "parallel spins", "energy_meV_per_magnetic_atom": 0}, {"order": "spins opposed in 2/3 of the Cr–Cr pairs at 6.61 Å and none at 8.08 Å", "energy_meV_per_magnetic_atom": 2.1}, {"order": "spins opposed in none of the Cr–Cr pairs at 6.61 Å and all at 8.08 Å", "energy_meV_per_magnetic_atom": 6.7}]}, "structure": {"cell": {"a": 6.609, "b": 11.465, "c": 8.077, "beta": 105.85}, "sites": [["Tl", "4g", 0, 0.1669, 0], ["Cr", "2c", 0, 0, 0.5], ["Zr", "4h", 0, 0.3283, 0.5], ["Se", "4i", 0.2603, 0, 0.311], ["Se", "8j", 0.2384, 0.1633, 0.7006]], "relaxed_in": "r²SCAN+rVV10", "starting_structure": "a calculated one from the Alexandria database"}, "ground_state": {"method": "r²SCAN+rVV10", "program": "dft", "energy_above_hull_meV_per_atom": 26}, "notes_on_the_results": {"notes": ["By their coarse meshes of k-points, the list's energies can be several meV off.", "Spins are opposed in 2/3 of the Cr–Cr pairs at 6.61 Å and in all at 8.08 Å. With its spins parallel, the net moment is 3.97 μB per formula unit, which counts the spin outside the spheres too.", "This is the lowest state found from six collinear starts. The list's distances and energies, per Cr, are from rougher runs with fewer k-points, on the structure relaxed from parallel spins. With the two compared states relaxed and with the full k-points, this state lies 1.3 meV per Cr below parallel spins.", "The ground state's band edges weren't searched for again with spin–orbit coupling, so its gap with that may be too wide.", "Calculated moments can open a gap as narrow as this crystal's in one that is really a metal, as r²SCAN's do in TaSe₂, though a real gap may also be wider."]}}